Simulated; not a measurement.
{"formula": "Al", "space_group": "P4_132", "property": "Bader charges", "method": {"name": "r²SCAN, with Bader's analysis of the density", "program": "our DFT code", "known_error": "In our tests on over 100 crystals, our DFT code's and VASP's mean charges of an element differed by 0.01 e in the median, and by about 0.3 e at most, in perchlorates, where our DFT code's match a calculation with all the electrons."}, "notes": ["Sites are numbered by element in the order of the structure's list, and are given only where an element's atoms differ by 0.05 e or more.", "A Bader charge is not an oxidation state: in a salt it's usually smaller, and in an alloy it also counts how the atoms share the space.", "Our own script averages the atoms' charges, and gives any maximum of the density on a bond between two like atoms of a non-metal or metalloid to those atoms.", "Electrons between the atoms, as in an electride, count as an atom's unless the density has a maximum there."], "caution": "The crystal's structure or ground state is in some doubt; see the notes after the results.", "structure": {"cell": {"a": 6.903}, "sites": [["Al", "8c", 0.0539, 0.0539, 0.0539], ["Al", "12d", 0.125, 0.1943, 0.4443]], "relaxed_in": "r²SCAN", "starting_structure": "a calculated one from the Open Quantum Materials Database"}, "values": {"mean_charges_e": {"Al": 0.0}, "charges_of_unlike_sites_e": {"Al1": -0.22, "Al2": 0.15}, "mean_basin_volumes_Å3": {"Al": 16.4}}, "ground_state": {"method": "r²SCAN", "program": "our DFT code", "energy_above_hull_meV_per_atom": 77, "magnetic_order": "none"}, "notes_on_the_results": {"notes": ["The remaining notes are on the crystal's structure and ground state.", "Another structure of this formula, a measured one (COD 9012002) in space group Fm-3m, lies 76 meV per atom below the crystal."]}, "run_times": {"this_property": ["Our DFT code, r²SCAN single point with Bader charges (20 atoms, 7×7×7 k-mesh): 84 s on 4 vCPUs (Intel Xeon)."]}}